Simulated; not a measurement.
{"formula": "SmFeO3", "space_group": "Pnma", "property": "magnetic ground state among collinear orders", "method": {"name": "r²SCAN+U (U = 2.5 eV on Fe)", "program": "our DFT code", "known_error": "On oxides and halides with a U in our tests, it told rightly whether a magnet has a net moment or is an antiferromagnet in 158 of 184, missed measured ordered moments by 0.3 μB on average, and gave an order to 10 of 11 that really have none. Its competing phases and elements may have used one too. Put on one zero, their energies agreed within 0.13 meV per atom in nine of ten, but about one magnetic run in fifty ended in another state."}, "notes": ["The moments are spins alone, and a site's is that within a sphere whose radius is about 0.4 of its atom's shortest bond.", "Sm is calculated as trivalent, with its 4f electrons held in the core, so their moment and levels are left out. Its PAW file is pslibrary's, regenerated with an added f projector that was set by agreement with VASP.", "Sm's empty 4f level may really lie below the conduction band, and narrow the gap.", "In our tests on oxides, the gap in r²SCAN with a U missed measured ones by 0.5 eV on average, and was about as often too wide as too narrow."], "caution": "Some of these results are doubtful; see the notes after them.", "values": {"magnetic_order_without_4f_moments": "antiferromagnetic", "kind_of_order_is_decided_in_this_method": true, "net_moment_without_4f_moments_μB_per_formula_unit": 0.0, "site_moments_without_4f_moments_μB": {"Fe": [3.93, -3.93]}, "list_of_orders": [{"order": "the ground state's order (spins opposed in all of the Fe–Fe pairs at 3.87 Å, all at 3.91 Å and none at 5.40 Å)", "energy_meV_per_magnetic_atom": -213}, {"order": "spins opposed in half of the Fe–Fe pairs at 3.87 Å, all at 3.91 Å and none at 5.40 Å", "energy_meV_per_magnetic_atom": -182}, {"order": "spins opposed in none of the Fe–Fe pairs at 3.87 Å, all at 3.91 Å and none at 5.40 Å", "energy_meV_per_magnetic_atom": -149}, {"order": "spins opposed in all of the Fe–Fe pairs at 3.87 Å, half at 3.91 Å and none at 5.40 Å", "energy_meV_per_magnetic_atom": -149}, {"order": "parallel spins", "energy_meV_per_magnetic_atom": 0}]}, "structure": {"cell": {"a": 5.626, "b": 7.716, "c": 5.384}, "sites": [["Sm", "4c", 0.061, 0.25, 0.5157], ["Fe", "4a", 0, 0, 0], ["O", "4c", 0.4697, 0.25, 0.4024], ["O", "8d", 0.2012, 0.5512, 0.3]], "relaxed_in": "r²SCAN+U (U = 2.5 eV on Fe)", "starting_structure": "a measured one from the Crystallography Open Database"}, "measured": ["The measured magnetic order of its Fe atoms is antiferromagnetic, in a G-type pattern, at 300 K, by neutron diffraction, on a single crystal (Kuo et al., arXiv:1412.3029, 2014).", "A real order can be non-collinear, or repeat over a longer distance than any of the few arrangements that are calculated."], "ground_state": {"method": "r²SCAN+U", "program": "our DFT code", "energy_above_hull_meV_per_atom": 0}, "notes_on_the_results": {"notes": ["By their coarse meshes of k-points, the list's energies can be several meV off.", "Learned potentials relaxed some other structures of this formula and put them higher, and DFT didn't calculate them, so one may still be lower.", "Spins are opposed in all of the Fe–Fe pairs at 3.86 Å and in all at 3.89 Å. The spins form alternating (110) layers, 2.3 Å apart. The pairs that O bridges at over 140° are Fe–O–Fe at 3.86 Å (148°) and 3.89 Å (148°), all opposed.", "This is the lowest state found from 18 collinear starts. The list's distances and energies, per Fe, are from rougher runs with fewer k-points, on the structure relaxed from parallel spins. With the two compared states relaxed and with the full k-points, this state lies 218 meV per Fe below parallel spins. The list leaves out further states, from −147 up."]}}